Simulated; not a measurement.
{"series": "Crystals in P4/nmm with 2+2 Ir, 2 La and 2+2 X in the primitive cell: Hall coefficients", "what_changes": "the element X, and at times its site or the structure's type", "about": "These values are gathered from the members' own records, and the series may have further members that aren't given here. A pair of members is compared in the methods that have both. The methods disagree on it if two put it in opposite orders, each by more than any stated margin, and it's otherwise too close to tell if one is within that margin. Signs are counted likewise. A percentage is null where the mean size is within the margin. Agreement between methods doesn't show that they're right.", "quantities": [{"quantity": "the mean weak-field Hall coefficient at 295 K, for equal mean free paths, in 1e-10 m³/C", "methods_and_checks": ["Plane-wave PAW DFT, on perfect crystals at zero pressure, some of which may really be disordered, or stable only at another pressure or temperature. The main method is r²SCAN. Every method takes the main one's 0 K lattice. The transport is semiclassical, and the scattering isn't calculated: all states are assumed to have equal paths. The mean is a third of the Hall tensor's trace, and is negative for electrons. Our Hall coefficients missed their lab check, which was fixed beforehand for equal paths. In 15 nonmagnetic compounds at room temperature, two of them silicides and none an aluminide, the main method's differed from the measured ones by a median 59%, with one sign wrong, and 5 of 14 elements' signs were wrong too. For equal times the compounds' differed by 57%, with no sign wrong. With the phonons' own scattering they differed by 39%, with no sign wrong, in the 14 that gave a value. Most of the measurements are of films or were read off figures, and three doubtful ones were left out. Other studies of three of our worst misses, which we looked for only afterwards, differ from those used by up to tenfold and lie nearer to ours, so these figures may overstate our errors up to twofold."], "members": [{"member": "LaIr2Si2 (P4/nmm)", "note": "In HSE06 the program warned of a possible lower state, with a gap or unpaired spins, though true metals can get that warning too. None was searched for. In r²SCAN its ρλ differs 3.2-fold between directions, so a polycrystal's Hall coefficient can lie far from this mean.", "r²SCAN": 2.55, "PBEsol": 2.48, "LAK": 2.61, "HSE06": 2.59, "r²SCAN with spin–orbit coupling": 1.53}, {"member": "LaIr2Ge2 (P4/nmm)", "note": "In HSE06 the program warned of a possible lower state, with a gap or unpaired spins, though true metals can get that warning too. None was searched for. For a field along at least one axis, the Hall coefficient's sign depends on the scattering. In r²SCAN its ρλ differs 3.8-fold between directions, so a polycrystal's Hall coefficient can lie far from this mean.", "r²SCAN": 3.41, "PBEsol": 3.2, "LAK": 3.46, "HSE06": 4.19, "r²SCAN with spin–orbit coupling": 2.0}, {"member": "LaIr2As2 (P4/nmm)", "note": "In HSE06 the program warned of a possible lower state, with a gap or unpaired spins, though true metals can get that warning too. None was searched for.", "r²SCAN": 2.53, "PBEsol": 2.23, "LAK": 3.07, "HSE06": 3.04, "r²SCAN with spin–orbit coupling": 2.67}], "agreement": {"margin": 0.05, "all methods": {"on_each_member's_sign": {"agree": 3, "disagree": 0}, "on_each_pair's_order": {"agree": 1, "disagree": 2}}, "PBEsol against r²SCAN": {"on_each_member's_sign": {"agree": 3, "disagree": 0}, "on_each_pair's_order": {"agree": 2, "disagree": 0, "too_close_to_tell": 1}, "mean_difference": -0.193, "mean_absolute_difference_as_percent_of_the_mean_size": 6.8, "mean_absolute_difference_in_changes_between_members_as_percent_of_their_mean_size": 26.1}, "LAK against r²SCAN": {"on_each_member's_sign": {"agree": 3, "disagree": 0}, "on_each_pair's_order": {"agree": 2, "disagree": 0, "too_close_to_tell": 1}, "mean_difference": 0.217, "mean_absolute_difference_as_percent_of_the_mean_size": 7.7, "mean_absolute_difference_in_changes_between_members_as_percent_of_their_mean_size": 55.7}, "HSE06 against r²SCAN": {"on_each_member's_sign": {"agree": 3, "disagree": 0}, "on_each_pair's_order": {"agree": 2, "disagree": 0, "too_close_to_tell": 1}, "mean_difference": 0.443, "mean_absolute_difference_as_percent_of_the_mean_size": 15.7, "mean_absolute_difference_in_changes_between_members_as_percent_of_their_mean_size": 84.1}, "r²SCAN with spin–orbit coupling against r²SCAN": {"on_each_member's_sign": {"agree": 3, "disagree": 0}, "on_each_pair's_order": {"agree": 1, "disagree": 1, "too_close_to_tell": 1}, "mean_difference": -0.763, "mean_absolute_difference_as_percent_of_the_mean_size": 30.3, "mean_absolute_difference_in_changes_between_members_as_percent_of_their_mean_size": 176.1}}}, {"quantity": "the mean weak-field Hall coefficient at 295 K, for equal relaxation times, in 1e-10 m³/C", "methods_and_checks": ["Plane-wave PAW DFT, on perfect crystals at zero pressure, some of which may really be disordered, or stable only at another pressure or temperature. The main method is r²SCAN. Every method takes the main one's 0 K lattice. The transport is semiclassical, and the scattering isn't calculated: all states are assumed to have equal times. The mean is a third of the Hall tensor's trace, and is negative for electrons. Our Hall coefficients missed their lab check, which was fixed beforehand for equal paths. In 15 nonmagnetic compounds at room temperature, two of them silicides and none an aluminide, the main method's differed from the measured ones by a median 59%, with one sign wrong, and 5 of 14 elements' signs were wrong too. For equal times the compounds' differed by 57%, with no sign wrong. With the phonons' own scattering they differed by 39%, with no sign wrong, in the 14 that gave a value. Most of the measurements are of films or were read off figures, and three doubtful ones were left out. Other studies of three of our worst misses, which we looked for only afterwards, differ from those used by up to tenfold and lie nearer to ours, so these figures may overstate our errors up to twofold."], "members": [{"member": "LaIr2Si2 (P4/nmm)", "note": "In HSE06 the program warned of a possible lower state, with a gap or unpaired spins, though true metals can get that warning too. None was searched for. In r²SCAN its ρλ differs 3.2-fold between directions, so a polycrystal's Hall coefficient can lie far from this mean.", "r²SCAN": 4.08, "PBEsol": 3.75, "LAK": 4.33, "HSE06": 4.22, "r²SCAN with spin–orbit coupling": 3.09}, {"member": "LaIr2Ge2 (P4/nmm)", "note": "In HSE06 the program warned of a possible lower state, with a gap or unpaired spins, though true metals can get that warning too. None was searched for. For a field along at least one axis, the Hall coefficient's sign depends on the scattering. In r²SCAN its ρλ differs 3.8-fold between directions, so a polycrystal's Hall coefficient can lie far from this mean.", "r²SCAN": 3.7, "PBEsol": 3.53, "LAK": 3.94, "HSE06": 3.89, "r²SCAN with spin–orbit coupling": 3.17}, {"member": "LaIr2As2 (P4/nmm)", "note": "In HSE06 the program warned of a possible lower state, with a gap or unpaired spins, though true metals can get that warning too. None was searched for.", "r²SCAN": 3.45, "PBEsol": 3.53, "LAK": 3.46, "HSE06": 3.21, "r²SCAN with spin–orbit coupling": 2.32}], "agreement": {"margin": 0.05, "all methods": {"on_each_member's_sign": {"agree": 3, "disagree": 0}, "on_each_pair's_order": {"agree": 1, "disagree": 1, "too_close_to_tell": 1}}, "PBEsol against r²SCAN": {"on_each_member's_sign": {"agree": 3, "disagree": 0}, "on_each_pair's_order": {"agree": 2, "disagree": 0, "too_close_to_tell": 1}, "mean_difference": -0.14, "mean_absolute_difference_as_percent_of_the_mean_size": 5.2, "mean_absolute_difference_in_changes_between_members_as_percent_of_their_mean_size": 65.1}, "LAK against r²SCAN": {"on_each_member's_sign": {"agree": 3, "disagree": 0}, "on_each_pair's_order": {"agree": 3, "disagree": 0}, "mean_difference": 0.167, "mean_absolute_difference_as_percent_of_the_mean_size": 4.5, "mean_absolute_difference_in_changes_between_members_as_percent_of_their_mean_size": 38.1}, "HSE06 against r²SCAN": {"on_each_member's_sign": {"agree": 3, "disagree": 0}, "on_each_pair's_order": {"agree": 3, "disagree": 0}, "mean_difference": 0.03, "mean_absolute_difference_as_percent_of_the_mean_size": 5.1, "mean_absolute_difference_in_changes_between_members_as_percent_of_their_mean_size": 68.3}, "r²SCAN with spin–orbit coupling against r²SCAN": {"on_each_member's_sign": {"agree": 3, "disagree": 0}, "on_each_pair's_order": {"agree": 2, "disagree": 1}, "mean_difference": -0.883, "mean_absolute_difference_as_percent_of_the_mean_size": 23.6, "mean_absolute_difference_in_changes_between_members_as_percent_of_their_mean_size": 95.2}}}, {"quantity": "the transverse magnetoresistance at 295 K, in 10 T and for a path of 10 nm, in %", "methods_and_checks": ["Plane-wave PAW DFT, on perfect crystals at zero pressure, some of which may really be disordered, or stable only at another pressure or temperature. The main method is r²SCAN. Every method takes the main one's 0 K lattice. The transport is semiclassical, and the scattering isn't calculated: all states are assumed to have equal paths. It's a mean over three axes at right angles, and has no lab check."], "members": [{"member": "LaIr2Si2 (P4/nmm)", "note": "In HSE06 the program warned of a possible lower state, with a gap or unpaired spins, though true metals can get that warning too. None was searched for.", "r²SCAN": 0.59, "PBEsol": 0.62, "LAK": 0.57, "HSE06": 0.68, "r²SCAN with spin–orbit coupling": 0.92}, {"member": "LaIr2Ge2 (P4/nmm)", "note": "In HSE06 the program warned of a possible lower state, with a gap or unpaired spins, though true metals can get that warning too. None was searched for.", "r²SCAN": 0.79, "PBEsol": 0.77, "LAK": 0.88, "HSE06": 1.1, "r²SCAN with spin–orbit coupling": 1.0}, {"member": "LaIr2As2 (P4/nmm)", "note": "In HSE06 the program warned of a possible lower state, with a gap or unpaired spins, though true metals can get that warning too. None was searched for.", "r²SCAN": 1.6, "PBEsol": 1.8, "LAK": 1.6, "HSE06": 1.9, "r²SCAN with spin–orbit coupling": 1.6}], "agreement": {"margin": 0.01, "all methods": {"on_each_member's_sign": {"agree": 3, "disagree": 0}, "on_each_pair's_order": {"agree": 3, "disagree": 0}}, "PBEsol against r²SCAN": {"on_each_member's_sign": {"agree": 3, "disagree": 0}, "on_each_pair's_order": {"agree": 3, "disagree": 0}, "mean_difference": 0.07, "mean_absolute_difference_as_percent_of_the_mean_size": 8.4, "mean_absolute_difference_in_changes_between_members_as_percent_of_their_mean_size": 21.8}, "LAK against r²SCAN": {"on_each_member's_sign": {"agree": 3, "disagree": 0}, "on_each_pair's_order": {"agree": 3, "disagree": 0}, "mean_difference": 0.0233, "mean_absolute_difference_as_percent_of_the_mean_size": 3.7, "mean_absolute_difference_in_changes_between_members_as_percent_of_their_mean_size": 10.9}, "HSE06 against r²SCAN": {"on_each_member's_sign": {"agree": 3, "disagree": 0}, "on_each_pair's_order": {"agree": 3, "disagree": 0}, "mean_difference": 0.233, "mean_absolute_difference_as_percent_of_the_mean_size": 23.5, "mean_absolute_difference_in_changes_between_members_as_percent_of_their_mean_size": 21.8}, "r²SCAN with spin–orbit coupling against r²SCAN": {"on_each_member's_sign": {"agree": 3, "disagree": 0}, "on_each_pair's_order": {"agree": 3, "disagree": 0}, "mean_difference": 0.18, "mean_absolute_difference_as_percent_of_the_mean_size": 18.1, "mean_absolute_difference_in_changes_between_members_as_percent_of_their_mean_size": 32.7}}}]}